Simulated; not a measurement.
{"formula": "Cu4Au3Ga2", "space_group": "C2/m", "property": "electric field gradients and quadrupole couplings", "method": {"name": "r²SCAN", "program": "dft", "known_error": "These runs use's own PAW data, which differ from the ground state's."}, "notes": ["The gradients are for atoms at rest. Vzz is the tensor's principal value of largest size. A coupling is the size of eQVzz/h, for the isotope's tabulated quadrupole moment Q (Stone, IAEA, INDC(NDS)-0833, 2021). A site's number counts its element's sites in the structure's order.", "Spin–orbit coupling is left out, which can move the gradients at and beside Au. In our tests it moved some heavy elements' by next to nothing, and Bi's in Bi₂Se₃ by over half."], "caution": "Some of these results are doubtful; see the notes after them.", "structure": {"cell": {"a": 8.723, "b": 4.382, "c": 6.945, "beta": 103.65}, "sites": [["Cu", "4i", 0.1148, 0, 0.6588], ["Cu", "4i", 0.3203, 0, 0.9925], ["Au", "2a", 0, 0, 0], ["Au", "4i", 0.4347, 0, 0.6694], ["Ga", "4i", 0.2354, 0, 0.3122]], "relaxed_in": "r²SCAN", "starting_structure": "a calculated one from the Alexandria database"}, "values": {"sites": {"Cu1": {"Vzz_1e21_V_per_m2": -1.53, "asymmetry": 0.49, "isotope": "63Cu", "quadrupole_coupling_size_MHz": 8.15, "highest_NQR_line_MHz": 4.24}, "Cu2": {"Vzz_1e21_V_per_m2": 1.74, "asymmetry": 0.92, "isotope": "63Cu", "quadrupole_coupling_size_MHz": 9.25, "highest_NQR_line_MHz": 5.24}, "Au1": {"Vzz_1e21_V_per_m2": -12.1, "asymmetry": 0.75, "Vzz_axis": "towards a neighbouring Cu", "isotope": "197Au", "quadrupole_coupling_size_MHz": 160, "highest_NQR_line_MHz": 87.3}, "Au2": {"Vzz_1e21_V_per_m2": -9.49, "asymmetry": 0.08, "Vzz_axis": "at 33° to its shortest bond (to Cu)", "isotope": "197Au", "quadrupole_coupling_size_MHz": 126, "highest_NQR_line_MHz": 62.8}, "Ga": {"Vzz_1e21_V_per_m2": 2.07, "asymmetry": 0.47, "isotope": "69Ga", "quadrupole_coupling_size_MHz": 8.55, "highest_NQR_line_MHz": 4.43}}}, "ground_state": {"method": "r²SCAN", "program": "dft", "energy_above_hull_meV_per_atom": 55, "magnetic_order": "none"}, "notes_on_the_results": {"notes": ["By Löwdin's projections in the DFT code, Au1's d orbitals hold 9.71 electrons, and dxy + dx²−y² − (dxz + dyz)/2 − dz² is 0.00, with z along the axis of Vzz; Au2's d orbitals hold 9.66 electrons, and dxy + dx²−y² − (dxz + dyz)/2 − dz² is 0.00, with z along the axis of Vzz. These counts move charge from anions to cations, so they compare only between sites with like neighbours, and to about 0.03 electron. A positive imbalance makes Vzz more positive, but uneven p orbitals, which aren't counted, often outweigh it.", "The gradient at Au1 and Au2 is less sure than the known error says. Those of linear gold(I) were 11 to 38% too small, and those of square-planar gold(III) up to 1.9 mm/s off, most of all where the measured one is near zero.", "At Cu1, Cu2 and Ga, a coarser mesh of k-points may change the gradient by up to a quarter, or by 0.04 × 10²¹ V/m² where it is small.", "Where the asymmetry is near 1, Vzz's sign and axis say little."]}, "run_times": {"this_property": ["r²SCAN single point with electric field gradients (9 atoms, 3,200 k-points): 44 s on 16 vCPUs (Intel Xeon).", "r²SCAN single point with electric field gradients on a coarser k-mesh as a check (9 atoms, 1,512 k-points): 2.4 min on 4 vCPUs (Intel Xeon).", "r²SCAN single point (9 atoms, 720 k-points): 37 s on 16 vCPUs (Intel Xeon).", "Together these used 31 vCPU-minutes."]}}